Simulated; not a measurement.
{"formula": "LaMnSbO6", "space_group": "P312", "property": "refractive index and optical absorption", "method": {"name": "r²SCAN+U by independent particles, moved to HSE06's gap, without excitons, local fields, phonons or spin–orbit coupling", "program": "dft", "known_error": "We have no test on magnets, and in our tests on 54 other crystals with direct gaps over 1.2 eV, it missed the refractive index measured below the gap by 3% on average."}, "notes": ["In a magnet one shift for all transitions is crude, and those within an ion's own shell, which colour many such crystals, are missing. If p, d or f levels of Sb form a band edge, spin–orbit coupling mixes them, which can brighten a weak or forbidden transition, though not one that parity forbids. r²SCAN+U misplaces the f levels of La, so the transitions from or to them are unreliable.", "The onsets share the error of HSE06's gap. In our tests on 44 magnetic insulators of 3d metals, HSE06 missed the measured gap, mostly an edge of absorption, by 0.7 eV on average, and was usually too wide.", "The remaining notes are on the crystal's structure and ground state.", "In our tests on oxides, the gap in r²SCAN with a U missed measured ones by 0.5 eV on average, and was about as often too wide as too narrow.", "r²SCAN+U can choose the wrong magnetic order, or give one to a crystal that really has none."], "caution": "Some of these results are doubtful; see the notes after them.", "structure": {"cell": {"a": 5.13, "c": 5.225}, "sites": [["La", "1a", 0, 0, 0], ["Mn", "1d", "1/3", "2/3", 0.5], ["Sb", "1f", "2/3", "1/3", 0.5], ["O", "6l", 0.0107, 0.379, 0.2926]], "relaxed_in": "r²SCAN+U (U = 1.7 eV on Mn)", "starting_structure": "a calculated one, made by putting other elements into a structure from the Materials Project or the Crystallography Open Database and relaxing it with the learned potential PET-OMat"}, "values": {"refractive_index_at_long_wavelengths": 2.05, "electronic_permittivity": 4.2, "refractive_index_at_589_nm": 2.11, "refractive_index_at_589_nm_by_polarisation": {"across c": 2.14, "along c": 2.06}, "birefringence_at_long_wavelengths": 0.068, "birefringence_at_589_nm": 0.08, "abbe_number": 24, "onset_of_direct_absorption_at_1_per_μm_eV": 4.37, "onset_above_band_gap_eV": 0.09, "onset_of_direct_absorption_at_10_per_μm_eV": 4.49, "direct_absorption_at_589_nm_per_μm": 0, "efficiency_of_an_ideal_solar_cell_0.5_μm_thick_by_direct_absorption_percent": 0.0}, "ground_state": {"method": "r²SCAN+U", "program": "dft", "energy_above_hull_meV_per_atom": 0, "magnetic_order": "antiferromagnetic"}, "notes_on_the_results": {"notes": ["Every transition is moved up by 1.28 eV, which makes the least direct gap 4.35 eV, as in HSE06. The band gap in HSE06 is 4.27 eV, and without phonons nothing is absorbed between the two.", "The transition across r²SCAN+U's least direct gap is weak: its Kane energy 2|p|²/m is 0.04 eV, as a mean over polarisations (0.02 across c and 0.09 along c). The first transition at that point whose mean Kane energy is 1 eV or more lies 1.84 eV higher.", "The polarisations' onsets lie close together: their spread, from where one reaches 1 per μm to where all do, is 0.06 eV.", "Up to 11 eV, the mean ε₂, smoothed, has peaks of 3.8 at 5.4 eV, 4.8 at 6.8 eV and 4.4 at 8.9 eV.", "The order of its spins splits polarisations that the given structure makes alike, so the spread of the onsets is unsure, and the birefringence may owe something to that order."]}, "run_times": {"this_property": ["HSE06 single point with band energies (18 atoms, 30 k-points, bands at 6 k-points, spin-polarised): 64 s on 16 vCPUs (AMD EPYC).", "r²SCAN+U single point with independent-particle optics, 2 runs (18 atoms, 256 k-points, spin-polarised): 54 s (1 k-point for the optics, 63 empty bands) and 1.8 h (87 empty bands) on 16 vCPUs (AMD EPYC).", "Together these used 30 vCPU-hours."]}}